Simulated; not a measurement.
{"formula": "CsCrP2SeS6", "space_group": "C2", "property": "relaxed structure and formation energy", "method": {"name": "r²SCAN+rVV10", "program": "dft"}, "notes": ["The hull is built from a list of measured and predicted phases of these elements, in the same method. Most of those were relaxed by a learned potential and then loosely by DFT, which in a few left the potential's cell as it was.", "In our tests the cohesive energies of 22 transition metals missed by 0.4 eV per atom on average, and a compound carries its elements' errors in proportion.", "A label such as S1 counts that element's sites, in the structure's order.", "The formation energy is relative to bcc Cs, antiferromagnetic bcc Cr, black P (measured enthalpies usually start from red P or else from white P, which lies higher), trigonal Se and orthorhombic S₈.", "Our list of phases has no other structure of this formula, so none was compared.", "Its gap is called direct or indirect in the zone of the magnetic cell, which is twice as large as the crystal's primitive cell and folds its bands.", "Without a U, the gap in r²SCAN+rVV10 of a compound with moments on an open d shell can be several times too narrow.", "r²SCAN+rVV10 can choose the wrong magnetic order, or give one to a crystal that really has none."], "structure": {"cell": {"a": 8.749, "b": 9.496, "c": 6.854, "beta": 96.82}, "sites": [["Cs", "2a", 0, 0, 0], ["Cr", "2b", 0, 0.6044, 0.5], ["P", "4c", 0.205, 0.2548, 0.577], ["Se", "2b", 0, 0.1069, 0.5], ["S", "4c", 0.1404, 0.4298, 0.7119], ["S", "4c", 0.1556, 0.6335, 0.2333], ["S", "4c", 0.1788, 0.7768, 0.6593]], "relaxed_in": "r²SCAN+rVV10", "before_relaxation": {"source": "a calculated one from the Open Quantum Materials Database", "space_group": "C2", "cell": {"a": 8.829, "b": 9.635, "c": 7.192, "beta": 96.56}, "sites": [["Cs", "2a", 0, 0, 0], ["Cr", "2b", 0, 0.593, 0.5], ["P", "4c", 0.2071, 0.2456, 0.5718], ["Se", "2b", 0, 0.1003, 0.5], ["S", "4c", 0.1457, 0.4218, 0.6974], ["S", "4c", 0.1559, 0.6238, 0.2475], ["S", "4c", 0.1729, 0.7631, 0.6523]]}}, "values": {"formation_energy_eV_per_atom": -0.718, "energy_above_hull_meV_per_atom": 1, "cohesive_energy_eV_per_atom": 3.7, "band_gap_eV": 2.1, "gap_is_direct": true, "least_direct_gap_eV": 2.1, "density_g_per_cm3": 3.04, "volume_Å3_per_atom": 25.7, "magnetic_order": "antiferromagnetic", "kind_of_order_is_decided_in_this_method": true, "net_moment_μB_per_formula_unit": 0.0, "dimensions_of_bonding": 3, "is_polar": true, "nearest_neighbours_Å": {"P–S": 2.02, "P–Se": 2.29, "Cr–S": 2.42, "Cs–S": 3.57}, "neighbours": {"Cs": "10 S at 3.57 to 4.32 Å and 2 Se at 3.57 Å [2 more S at 4.76 Å]", "Cr": "6 S (2 at 2.42, 2 at 2.43 and 2 at 2.44 Å) [CrS₆ octahedron, angles 83 to 104°]", "P": "3 S (2 at 2.02 and 1 at 2.03 Å) and 1 Se at 2.29 Å", "Se": "2 P at 2.29 Å (104° apart) and 2 Cs at 3.57 Å", "S1": "1 P at 2.02 Å, 1 Cr at 2.44 Å (P–S–Cr 116°) and 1 Cs at 3.57 Å", "S2": "1 P at 2.03 Å, 1 Cr at 2.42 Å (P–S–Cr 86°) and 2 Cs at 3.79 and 4.00 Å", "S3": "1 P at 2.02 Å, 1 Cr at 2.43 Å (P–S–Cr 86°) and 2 Cs at 3.64 and 4.32 Å"}, "shortest_distances_of_other_pairs_Å": {"Cs–P": 4.33}, "lowest_mixture_of_other_formulas": [{"formula": "CsCrP2S7", "space_group": "C2", "share_of_atoms": 0.857, "formation_energy_eV_per_atom": -0.748, "structure_is_from": "the Materials Project"}, {"formula": "CsCrP2Se7", "space_group": "C2", "share_of_atoms": 0.143, "formation_energy_eV_per_atom": -0.546, "structure_is_from": "OQMD"}], "energy_above_that_mixture_meV_per_atom": 1}, "notes_on_the_results": {"notes": ["DFT reaches this structure both by itself and after a learned potential has taken the relaxation's first steps. No distortion of lower symmetry was looked for, except any that an order of spins or orbitals brings, so the crystal may be unstable against one.", "Through its 6 S, Cr shares edges with 2 P, and corners with 2 P. Through its 1 Se and 3 S, P shares an edge with 1 Cr, and corners with 1 Cr and 1 P (P–Se–P 104°). That count leaves out Cs."], "on_the_method": {"known_error": "On compounds with a large volume per atom in our tests, it missed measured formation enthalpies by 0.06 eV per atom and volumes by 1.7% on average. Its competing phases and elements may have used any of our builds. Put on one zero, their energies agreed within 0.13 meV per atom in nine of ten, but about one magnetic run in fifty ended in another state."}}, "run_times": {"relaxation_and_ground_state": ["The learned potential PET-OMat, first guess at the structure, which DFT may not use (11 atoms): 6 s on 4 vCPUs (AMD EPYC).", "r²SCAN+rVV10 single point, 7 runs (11 atoms): from 18 s (48 k-points, spin-polarised, light settings) to 40 s (42 k-points, spin-polarised, light settings) on 4 vCPUs (Intel Xeon), summing to 3.2 min.", "r²SCAN+rVV10 single point, 8 runs (spin-polarised): from 9 s (22 atoms, 18 k-points, light settings) to 44 s (22 atoms, 72 k-points) on 16 vCPUs (Intel Xeon), summing to 2.4 min.", "r²SCAN+rVV10 relaxation, 2 runs (11 atoms, spin-polarised): 13 s (24 k-points, 6 steps) and 19 s (32 k-points, 7 steps) on 16 vCPUs (Intel Xeon).", "r²SCAN+rVV10 single point with band energies, 3 runs (22 atoms, 72 k-points, spin-polarised): from 35 s (bands at 10 k-points) to 1.8 min (bands at 70 k-points) on 16 vCPUs (Intel Xeon), summing to 3.6 min.", "Together these used 2.0 vCPU-hours."]}}